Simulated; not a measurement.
{"formula": "C4H12FNO4Os", "space_group": "Aem2", "property": "relaxed structure and formation energy", "method": {"name": "r²SCAN+rVV10", "program": "dft", "known_error": "On molecular and organic crystals with hydrogen in our tests, none with a Hubbard U, it put 14 formation energies 0.1 eV per atom below their measured enthalpies, and made volumes 5% too small, on average. Its competing phases and elements may have used any of our builds. Put on one zero, their energies agreed within 0.13 meV per atom in nine of ten, but about one magnetic run in fifty ended in another state."}, "notes": ["The values with spin–orbit coupling rest on a further run, with no atom moved. All the others leave it out.", "The hull is built from a list of measured and predicted phases of these elements, in the same method. Most of those were relaxed by a learned potential and then loosely by DFT, which in a few left the potential's cell as it was.", "In our tests the cohesive energies of 22 transition metals missed by 0.4 eV per atom on average, and a compound carries its elements' errors in proportion.", "The formation energy leaves out zero-point energy, which matters with so much hydrogen.", "The cohesive energy is relative to free atoms, and not to free molecules.", "An organic compound can lie far above the hull and still keep, since its bonds change only over high barriers.", "The groups are judged by their atoms' distances, and leave out bonds to metals.", "A label such as H1 counts that element's sites, in the structure's order.", "The formation energy is relative to N₂ molecules, H₂ molecules, hcp Os, graphite, O₂ molecules and F₂ molecules.", "In a crystal of molecules, the gap in r²SCAN+rVV10 was typically 35 to 45% narrower than by G₀W₀ in our tests."], "caution": "Some of these results are doubtful; see the notes after them.", "values": {"formation_energy_eV_per_atom": -0.498, "energy_above_hull_meV_per_atom": 310, "cohesive_energy_eV_per_atom": 4.17, "band_gap_eV": 3.05, "gap_is_direct": false, "least_direct_gap_eV": 3.09, "density_g_per_cm3": 2.76, "volume_Å3_per_atom": 9.08, "magnetic_order": "none", "formation_energy_with_spin_orbit_eV_per_atom": -0.498, "band_gap_with_spin_orbit_eV": 2.97, "least_direct_gap_with_spin_orbit_eV": 2.98, "covalent_groups_of_non_metals_per_formula_unit": {"C4H12N": 1}, "dimensions_of_bonding": 0, "is_polar": true, "nearest_neighbours_Å": {"H–C": 1.09, "N–C": 1.49, "Os–O": 1.72, "Os–F": 2.1}, "neighbours": {"N": "4 C at 1.49 Å", "H1, H2, H3, H4, H5 and H6": "1 C at 1.09 Å", "Os": "4 O at 1.72 Å and 1 F at 2.10 Å [OsO₄F trigonal bipyramid]", "C1 and C2": "3 H at 1.09 Å and 1 N at 1.49 Å", "O1, O2 and O3": "1 Os at 1.72 Å", "F": "1 Os at 2.10 Å"}, "lowest_mixture_of_other_formulas": [{"formula": "H2O", "space_group": "R-3", "share_of_atoms": 0.522, "formation_energy_eV_per_atom": -1.067, "structure_is_from": "the Materials Project"}, {"formula": "NH4F", "space_group": "P-43m", "share_of_atoms": 0.261, "formation_energy_eV_per_atom": -0.962, "structure_is_from": "our own calculations"}, {"formula": "C", "share_of_atoms": 0.174}, {"formula": "Os", "share_of_atoms": 0.043}], "energy_above_that_mixture_meV_per_atom": 310}, "structure": {"cell": {"a": 6.887, "b": 11.395, "c": 10.643}, "sites": [["N", "4a", 0, 0, -0.0072], ["H", "8d", -0.0756, 0.1256, 0.3566], ["H", "8d", -0.0129, 0.1318, 0.6327], ["H", "8d", 0.258, 0.0971, 0.9727], ["H", "8d", 0.2133, -0.0083, 0.8513], ["H", "8d", 0.2066, 0.0472, 0.6291], ["H", "8d", 0.1627, 0.1546, 0.5107], ["Os", "4c", 0.4491, 0.25, 0.2612], ["C", "8d", 0.1484, 0.0582, 0.9117], ["C", "8d", 0.096, 0.0905, 0.5729], ["O", "4c", 0.3064, 0.25, 0.7301], ["O", "4c", 0.4568, 0.25, 0.4226], ["O", "8d", 0.3846, 0.1209, 0.1893], ["F", "4c", 0.1499, 0.25, 0.3003]], "relaxed_in": "r²SCAN+rVV10", "before_relaxation": {"source": "a measured one from the Crystallography Open Database", "space_group": "Aem2", "cell": {"a": 7.017, "b": 11.401, "c": 10.925}, "sites": [["N", "4a", 0, 0, 0], ["H", "8d", 0.001, 0.1275, 0.3708], ["H", "8d", 0.077, 0.1173, 0.6289], ["H", "8d", 0.1566, 0.1469, 0.9727], ["H", "8d", 0.1876, 0.0511, 0.8696], ["H", "8d", 0.2054, 0.003, 0.6289], ["H", "8d", 0.2338, 0.0995, 0.5263], ["Os", "4c", 0.4456, 0.25, 0.2334], ["C", "8d", 0.094, 0.0891, 0.9215], ["C", "8d", 0.1411, 0.0601, 0.5777], ["O", "4c", 0.316, 0.25, 0.6989], ["O", "4c", 0.4509, 0.25, 0.3865], ["O", "8d", 0.3827, 0.1233, 0.1597], ["F", "4c", 0.1548, 0.25, 0.199]]}}, "measured": ["The calculation began from the structure of COD 4321352 (doi:10.1021/ic000259i)."], "notes_on_the_results": {"notes": ["DFT reaches this structure both by itself and after a learned potential has taken the relaxation's first steps. No distortion of lower symmetry was looked for, except any that an order of spins or orbitals brings, so the crystal may be unstable against one.", "The crystal's relaxation moved far from the starting structure.", "The strongest bonds, judged by their lengths, form separate C₄H₁₂N and OsO₄F groups, and the shortest contact between those is H–H at 2.17 Å. That joins two of one kind of part, and not parts of different kinds. Between atoms other than H it is C–O at 2.86 Å.", "The NH₄F in the mixture lies 11 meV per atom below a measured form, which is in space group P6_3mc (COD 2107259).", "No moments survive from a start with parallel spins.", "The band gap is indirect, from a point near k = (0.5, 0.33, 0) to Γ. The least direct gap lies at a point near k = (0.49, 0.22, 0). Here k is in the reciprocal axes of the conventional cell."]}, "run_times": {"relaxation_and_ground_state": ["The learned potential PET-MAD, first guess at the structure, which DFT may not use (46 atoms): 27 s on 4 vCPUs (AMD EPYC).", "r²SCAN+rVV10 single point, 2 runs (46 atoms, 24 k-points, spin-polarised): 21 to 22 s each on 16 vCPUs (Intel Xeon).", "r²SCAN+rVV10 single point (46 atoms, 3×3×3 k-mesh): 34 s on 4 vCPUs (Intel Xeon).", "r²SCAN+rVV10 relaxation, 4 runs (46 atoms): from 13 s (3×3×3 k-mesh, 4 steps) to 39 s (24 k-points, 11 steps) on 16 vCPUs (Intel Xeon), summing to 1.9 min.", "r²SCAN+rVV10 single point with band energies, 3 runs (46 atoms, 24 k-points): from 8 s (bands at 50 k-points) to 21 s (bands at 34 k-points) on 16 vCPUs, summing to 42 s.", "r²SCAN+rVV10+SOC single point with band energies (46 atoms, 3×3×3 k-mesh, bands at 13 k-points): 55 s on 16 vCPUs (Intel Xeon).", "Together these used 72 vCPU-minutes."]}}